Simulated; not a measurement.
{"formula": "ZnIn2Se4", "space_group": "I-42m", "property": "electric field gradients and quadrupole couplings", "method": {"name": "r²SCAN+rVV10", "program": "dft", "known_error": "In our tests on 74 crystals, 83 quadrupole couplings of various elements lay typically 10% from the measured ones, and within 25% four times in five, though small ones can be far off."}, "notes": ["The gradients are for atoms at rest. Vzz is the tensor's principal value of largest size. A coupling is the size of eQVzz/h, for the isotope's tabulated quadrupole moment Q (Stone, IAEA, INDC(NDS)-0833, 2021).", "Spin–orbit coupling is left out, which can move the gradients at and beside In. In our tests it moved some heavy elements' by next to nothing, and Bi's in Bi₂Se₃ by over half.", "The remaining notes are on the crystal's structure and ground state.", "The gap in r²SCAN+rVV10 is typically 20 to 30% too narrow, by our tests."], "values": {"sites": {"Zn": {"Vzz_1e21_V_per_m2": 0.69, "asymmetry": 0.0, "isotope": "67Zn", "quadrupole_coupling_size_MHz": 2.05, "highest_NQR_line_MHz": 0.615}, "In": {"Vzz_1e21_V_per_m2": -1.16, "asymmetry": 0.0, "Vzz_axis": "along c", "isotope": "115In", "quadrupole_coupling_size_MHz": 21.7, "highest_NQR_line_MHz": 3.62}, "Se": {"Vzz_1e21_V_per_m2": -17.5, "asymmetry": 0.37}}}, "structure": {"cell": {"a": 5.763, "c": 11.343}, "sites": [["Zn", "2a", 0, 0, 0], ["In", "4d", 0, 0.5, 0.25], ["Se", "8i", 0.238, 0.238, 0.3918]], "relaxed_in": "r²SCAN+rVV10", "starting_structure": "a calculated one from the Alexandria database"}, "ground_state": {"method": "r²SCAN+rVV10", "program": "dft", "energy_above_hull_meV_per_atom": 0, "magnetic_order": "none"}, "notes_on_the_results": {"notes": ["By Löwdin's projections, In's p orbital along the axis of Vzz holds 0.54 electrons, and the two across it 0.53 each on average. These counts move charge from anions to cations, so they compare only between sites with like neighbours, and to about 0.03 electron. In our tests an imbalance of under 0.2 electron followed the gradient poorly."]}, "run_times": {"this_property": ["r²SCAN+rVV10 single point with electric field gradients (7 atoms, 200 k-points): 18 s on 4 vCPUs (AMD EPYC).", "r²SCAN+rVV10 single point (7 atoms, 200 k-points): 23 s on 4 vCPUs (AMD EPYC).", "Together these used 2.7 vCPU-minutes."]}}